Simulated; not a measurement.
{"formula": "Co3(PO4)2·8H2O", "space_group": "C2/m", "property": "orbital make-up of the electronic states", "method": {"name": "r²SCAN+U+rVV10 (U = 2.3 eV on Co), with Löwdin's projections of the states", "program": "our DFT code", "known_error": "In our tests on eleven compounds of Cr to Ni, VASP's U, which acts on other orbitals than our DFT code's, gave the d states 1 to 9 points more of the valence edge, in one made the lowest empty state another band's, and moved the d states' centre up by up to 0.4 eV and the anion's p down by up to 0.6 in the five where those were compared, while another choice of orbitals often changes a share by 10 to 60% of itself."}, "notes": ["Our DFT code projects the states on free atoms' orbitals, made orthogonal by Löwdin's method, and our own script averages over energy, so counts and shares are approximate.", "A shell's centre is the mean energy of the middle 80% of its filled states, over all its element's atoms, and its marks are the means around their 10% and 90% points. Its count includes its share of the bonds, so a formally empty shell has one too.", "What a shell has below the lowest energy that is counted, as in the 2s bands of N, O and F, is left out, so its count can be short.", "Energies are from the valence-band top, and states are counted down to −12 eV. A shell may have gaps between its marks, so its centre is a mean and needn't be a level. Weight in a distant band can pull a mark far out, and the centre too.", "The U lowers the filled states of the shell that it acts on and raises the empty ones, so these figures depend on its size.", "The shares of the highest filled and the lowest empty state are means over any states that are degenerate with them. Those within 0.3 eV can differ, since a flatter band nearby can outweigh that state.", "The rest of the states lies in shells that aren't named, such as most elements' outer s, or in no orbital, as between the atoms. Most metals' empty p shells aren't projected on, so their neighbours' counts and shares take in part of that weight.", "The remaining notes are on the crystal's structure and ground state.", "In our tests on oxides, the gap in r²SCAN with a U missed measured ones by 0.5 eV on average, and was about as often too wide as too narrow.", "r²SCAN+U+rVV10 can choose the wrong magnetic order, or give one to a crystal that really has none."], "caution": "The crystal's structure or ground state is in some doubt; see the notes after the results.", "structure": {"cell": {"a": 9.972, "b": 12.962, "c": 4.669, "beta": 104.98}, "sites": [["Co", "2a", 0, 0, 0], ["Co", "4g", 0, 0.3875, 0], ["H", "8j", 0.0343, 0.2145, 0.2795], ["H", "8j", 0.1278, 0.0825, 0.6379], ["H", "8j", 0.1269, 0.2992, 0.4846], ["H", "8j", 0.1905, 0.1299, 0.9549], ["P", "4i", 0.3138, 0, 0.3839], ["O", "4i", 0.156, 0, 0.3765], ["O", "4i", 0.3927, 0, 0.7141], ["O", "8j", 0.1017, 0.1169, 0.8054], ["O", "8j", 0.1009, 0.2702, 0.2833], ["O", "8j", 0.156, 0.4002, 0.7681]], "relaxed_in": "r²SCAN+U+rVV10 (U = 2.3 eV on Co)", "starting_structure": "a calculated one from the Materials Project"}, "values": {"filled_shells": {"Co 3d": {"electrons_per_atom": 7.2, "centre_eV": -2.55, "lower_mark_eV": -5.5, "upper_mark_eV": -0.6}, "H 1s": {"electrons_per_atom": 0.4, "centre_eV": -8.23, "lower_mark_eV": -9.3, "upper_mark_eV": -5.3}, "P 3p": {"electrons_per_atom": 1.1, "centre_eV": -6.02, "lower_mark_eV": -7.3, "upper_mark_eV": -3.3}, "O 2p": {"electrons_per_atom": 5.1, "centre_eV": -4.57, "lower_mark_eV": -8.5, "upper_mark_eV": -1.7}}, "shares_within_0.3_eV_of_the_valence_band_top_percent": {"Co 3d": 75, "O 2p": 23, "the rest": 1}, "shares_within_0.3_eV_of_the_conduction_band_bottom_percent": {"Co 3d": 95, "O 2p": 3, "the rest": 1}, "shares_of_the_highest_filled_state_percent": {"Co 3d": 72, "O 2p": 28}, "shares_of_the_lowest_empty_state_percent": {"Co 3d": 95, "O 2p": 3, "the rest": 1}, "other_spins_edge_below_the_valence_band_top_eV": 0.4, "other_spins_edge_above_the_conduction_band_bottom_eV": 0.37, "top_and_bottom_have_opposite_spins": true}, "ground_state": {"method": "r²SCAN+U+rVV10", "program": "our DFT code", "energy_above_hull_meV_per_atom": 0, "magnetic_order": "ferrimagnetic", "kind_of_order_is_decided_in_this_method": false}, "notes_on_the_results": {"notes": ["The remaining notes are on the crystal's structure and ground state.", "The magnetic order is undecided, since the lowest states are too close to rank with confidence.", "The gap depends on the order: in r²SCAN+U+rVV10 and on the same k-points, another state, with opposed spins and no net moment, has a gap that is 0.11 eV wider.", "The electrons with a U may settle in several states, and this is the lowest that a search found in this cell."]}, "run_times": {"this_property": ["Our DFT code, r²SCAN+U+rVV10 single point with density of states (37 atoms, 96 k-points, 588-point k-mesh for the density of states, spin-polarised): 1.8 min on 16 vCPUs (AMD EPYC)."]}}